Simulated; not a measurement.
{"formula": "LaMnSe3", "space_group": "P2_1/c", "property": "relaxed structure and formation energy", "method": {"name": "r²SCAN+rVV10", "program": "dft"}, "notes": ["A learned potential took the relaxation's first steps, and DFT finished it. No distortion of lower symmetry was looked for, except any that an order of spins or orbitals brings, so the crystal may be unstable against one.", "The hull is built from a list of measured and predicted phases of these elements, in the same method. Most of those were relaxed by a learned potential and then loosely by DFT, which in a few left the potential's cell as it was.", "In our tests the cohesive energies of 22 transition metals missed by 0.4 eV per atom on average, and a compound carries its elements' errors in proportion.", "A label such as Se1 counts that element's sites, in the structure's order.", "Its gap is called direct or indirect in the zone of the magnetic cell, which is twice as large as the crystal's primitive cell and folds its bands.", "r²SCAN+rVV10 can choose the wrong magnetic order, or give one to a crystal that really has none."], "caution": "Some of these results are doubtful; see the notes after them.", "values": {"formation_energy_eV_per_atom": -1.493, "energy_above_hull_meV_per_atom": 105, "cohesive_energy_eV_per_atom": 4.65, "band_gap_eV": 0.2, "gap_is_direct": false, "least_direct_gap_eV": 0.21, "density_g_per_cm3": 5.4, "volume_Å3_per_atom": 26.51, "magnetic_order": "antiferromagnetic", "kind_of_order_is_decided_in_this_method": true, "net_moment_μB_per_formula_unit": 0.0, "dimensions_of_bonding": 3, "is_polar": false, "nearest_neighbours_Å": {"Mn–Se": 2.46, "La–Se": 3.04}, "neighbours": {"La": "8 Se at 3.04 to 3.17 Å, 2 Mn at 3.78 and 3.89 Å and 1 La at 3.89 Å", "Mn": "5 Se at 2.46 to 2.56 Å [distorted MnSe₅ trigonal bipyramid]", "Se1": "1 Mn at 2.49 Å and 4 La at 3.04 to 3.17 Å", "Se2": "2 Mn at 2.51 and 2.56 Å (143° apart) and 2 La at 3.07 and 3.10 Å", "Se3": "2 Mn at 2.46 and 2.54 Å (90° apart) and 2 La at 3.04 and 3.11 Å"}, "shortest_distances_of_other_pairs_Å": {"Mn–Mn": 3.55}, "lowest_mixture_of_other_formulas": [{"formula": "LaSe2", "space_group": "P2_1/c", "share_of_atoms": 0.6, "formation_energy_eV_per_atom": -2.043, "structure_is_from": "the Materials Project"}, {"formula": "MnSe", "space_group": "P6_3/mmc", "share_of_atoms": 0.4, "formation_energy_eV_per_atom": -0.93, "structure_is_from": "the Materials Project"}], "energy_above_that_mixture_meV_per_atom": 105}, "structure": {"cell": {"a": 9.034, "b": 7.544, "c": 8.783, "beta": 117.65}, "sites": [["La", "4e", 0.1309, 0.217, 0.0613], ["Mn", "4e", 0.3093, 0.6193, 0.9212], ["Se", "4e", 0.0156, 0.5119, 0.7898], ["Se", "4e", 0.25, 0.6733, 0.6102], ["Se", "4e", 0.394, 0.2044, 0.447]], "relaxed_in": "r²SCAN+rVV10", "before_relaxation": {"source": "a calculated one from the Alexandria database", "space_group": "P2_1/c", "cell": {"a": 9.027, "b": 7.712, "c": 8.764, "beta": 117.27}, "sites": [["La", "4e", 0.1293, 0.215, 0.0598], ["Mn", "4e", 0.3055, 0.6196, 0.9193], ["Se", "4e", 0.0138, 0.5121, 0.7905], ["Se", "4e", 0.2497, 0.6689, 0.607], ["Se", "4e", 0.3931, 0.1954, 0.4457]]}}, "notes_on_the_results": {"notes": ["Through its 8 Se, La shares faces with 3 La and 1 Mn, edges with 1 La and 3 Mn, and corners with 4 La and 3 Mn. Through its 5 Se, Mn shares a face with 1 La, edges with 3 La and 1 Mn, and corners with 3 La and 2 Mn (Mn–Se–Mn 143°).", "The formation energy is relative to double hcp La, antiferromagnetic δ-Mn (lower in r²SCAN+rVV10 than its usual form) and trigonal Se.", "Another structure of this formula, one built by analogy with a form of LaCrSe₃, in space group Pnma, lies 73 meV per atom below the crystal. That structure has a formation energy of −1.566 eV per atom and 22.9 Å³ per atom, and is listed with 20 atoms in its primitive cell. On its own mesh of k-points, that structure's gap is zero in r²SCAN+rVV10 (a full calculation may find another magnetic order, and a gap that differs by about 1 eV).", "Calculated moments can open a gap as narrow as this crystal's in one that is really a metal, as r²SCAN's do in TaSe₂, though a real gap may also be wider."], "on_the_method": {"known_error": "On compounds with a large volume per atom in our tests, it missed measured formation enthalpies by 0.06 eV per atom and volumes by 1.7% on average. Its competing phases and elements may have used any of our builds. Put on one zero, their energies agreed within 0.13 meV per atom in nine of ten, but about one magnetic run in fifty ended in another state."}}, "run_times": {"relaxation_and_ground_state": ["The learned potential PET-OMat, first guess at the structure, which DFT may not use (20 atoms): 7 s on 4 vCPUs (AMD EPYC).", "r²SCAN+rVV10 single point, 20 runs (spin-polarised): from 13 s (20 atoms, 3×3×3 k-mesh) to 92 s (40 atoms, 96 k-points) on 16 vCPUs, summing to 13 min.", "r²SCAN+rVV10 relaxation, 3 runs (spin-polarised): from 30 s (40 atoms, 24 k-points, 5 steps) to 43 s (20 atoms, 40 k-points, 6 steps) on 16 vCPUs (AMD EPYC), summing to 1.9 min.", "r²SCAN+rVV10 single point with band energies, 5 runs (40 atoms, 96 k-points, spin-polarised): from 2.1 min (bands at 34 k-points) to 3.0 min (bands at 68 k-points) on 16 vCPUs (AMD EPYC), summing to 13 min.", "Together these used 7.4 vCPU-hours."]}}